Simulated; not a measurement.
{"formula": "C8H14F2O5", "space_group": "P-1", "property": "band gap under pressure", "method": {"name": "r²SCAN+rVV10, from cells of slightly less and more volume with the shape and atoms relaxed, at 0 K", "program": "dft", "known_error": "In our tests of r²SCAN on nine mostly stiff crystals without moments, the gap's dE/d ln V was on average 1.0 eV from the measured one and its dE/dP 7 meV per GPa, though a soft crystal's error per GPa can be many times that."}, "notes": ["Its molecules, chains or layers are only weakly bound to one another, so the modulus, and any slope per GPa, is rough.", "The remaining notes are on the crystal's structure and ground state.", "In a crystal of molecules, the gap in r²SCAN+rVV10 was typically 35 to 45% narrower than by G₀W₀ in our tests."], "caution": "Some of these results are doubtful; see the notes after them.", "values": {"gap_slope_with_pressure_meV_per_GPa": 67.7, "gap_slope_with_log_volume_eV": -0.8, "least_direct_gap_slope_with_log_volume_eV": -0.99, "hydrostatic_bulk_modulus_GPa": 11.9}, "structure": {"cell": {"a": 6.67, "b": 8.357, "c": 9.259, "alpha": 82.47, "beta": 71.98, "gamma": 78.32}, "sites": [["C", "2i", 0.0125, 0.3342, 0.2963], ["C", "2i", 0.0514, 0.7277, 0.5387], ["C", "2i", 0.2633, 0.1723, 0.8744], ["C", "2i", 0.3381, 0.3188, 0.9098], ["C", "2i", 0.3579, 0.9285, 0.7195], ["C", "2i", 0.3613, 0.7167, 0.3282], ["C", "2i", 0.4435, 0.0589, 0.7707], ["C", "2i", 0.456, 0.4057, 0.7615], ["H", "2i", 0.0255, 0.4637, 0.284], ["H", "2i", 0.0596, 0.2936, 0.5198], ["H", "2i", 0.0551, 0.8594, 0.5273], ["H", "2i", 0.1039, 0.6826, 0.7589], ["H", "2i", 0.1676, 0.2659, 0.238], ["H", "2i", 0.1964, 0.4032, 0.9703], ["H", "2i", 0.249, 0.7717, 0.2627], ["H", "2i", 0.2512, 0.9863, 0.6513], ["H", "2i", 0.2657, 0.8643, 0.8212], ["H", "2i", 0.3496, 0.4521, 0.6904], ["H", "2i", 0.4434, 0.9984, 0.1657], ["H", "2i", 0.4573, 0.3752, 0.2796], ["H", "2i", 0.4877, 0.1801, 0.4689], ["H", "2i", 0.4915, 0.3487, 0.0497], ["O", "2i", 0.2623, 0.6417, 0.4658], ["O", "2i", 0.4536, 0.846, 0.3607], ["O", "2i", 0.4752, 0.2575, 1.0004], ["O", "2i", 0.4675, 0.4658, 0.199], ["O", "2i", 0.4709, 0.184, 0.367], ["F", "2i", 0.1038, 0.2305, 0.8057], ["F", "2i", 0.1725, 0.086, 0.0059]], "relaxed_in": "r²SCAN+rVV10", "starting_structure": "a measured one from the Crystallography Open Database"}, "ground_state": {"method": "r²SCAN+rVV10", "program": "dft", "energy_above_hull_meV_per_atom": 234, "band_gap_eV": 6.32, "magnetic_order": "none"}, "notes_on_the_results": {"notes": ["With 2% less and more volume (steps of 0.02 in ln V), and the shape and atoms relaxed, the pressure changes by +0.26 and −0.21 GPa, which is a bulk modulus of 11.9 GPa. Each 1% of volume changes a by 0.79%, b by 0.04% and c by 0.15%, and the angles too.", "The r²SCAN+rVV10 gap changes by +16 meV when squeezed and by −16 meV when stretched, so dE/d ln V is −0.80 eV and dE/dP is 67.7 meV per GPa.", "The least direct gap changes by +20 meV when squeezed and by −20 meV when stretched, so its dE/d ln V is −0.99 eV and its dE/dP is 83.7 meV per GPa.", "A slope of under 1 eV in the volume is within the method's error, so even its sign is unsure.", "The remaining notes are on the crystal's structure and ground state.", "Its volume ends 5% smaller than in the measured structure from which it began. The calculation leaves out thermal and zero-point expansion."]}, "run_times": {"this_property": ["r²SCAN+rVV10 relaxation in a fixed cell, 11 runs (58 atoms, 96 k-points): from 24 s (1 step) to 3.3 min (9 steps) on 16 vCPUs (Intel Xeon), summing to 20 min.", "r²SCAN+rVV10 single point with band energies, 3 runs (58 atoms, 24 k-points, bands at 80 k-points): 24 to 39 s each on 16 vCPUs (Intel Xeon), summing to 98 s.", "Together these used 5.8 vCPU-hours."]}}